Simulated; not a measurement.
{"formula": "Ac2O2Se", "space_group": "P-3m1", "property": "relaxed structure and formation energy", "method": {"name": "r²SCAN", "program": "dft", "known_error": "On oxides and halides in our tests, it missed measured formation enthalpies by 0.07 eV per atom and volumes by 1% on average."}, "notes": ["A learned potential took the relaxation's first steps, and DFT finished it. No distortion of lower symmetry was looked for, except any that an order of spins or orbitals brings, so the crystal may be unstable against one.", "The values with spin–orbit coupling rest on a further run, with no atom moved. All the others leave it out.", "The hull is built from a list of measured and predicted phases of these elements, in the same method. Most of those were relaxed by a learned potential and then loosely by DFT, which in a few left the potential's cell as it was.", "The formation energy is relative to fcc Ac, O₂ molecules and trigonal Se.", "Actinium has no stable isotope, so this crystal is radioactive.", "The gap in r²SCAN is typically 20 to 30% too narrow, by our tests.", "With spin–orbit coupling a gap in r²SCAN is usually too narrow, so it needn't be nearer the real one than the gap without."], "values": {"formation_energy_eV_per_atom": -3.356, "energy_above_hull_meV_per_atom": 8, "cohesive_energy_eV_per_atom": 6.41, "band_gap_eV": 2.76, "gap_is_direct": false, "least_direct_gap_eV": 2.86, "density_g_per_cm3": 8.1, "volume_Å3_per_atom": 23.15, "magnetic_order": "none", "formation_energy_with_spin_orbit_eV_per_atom": -3.352, "band_gap_with_spin_orbit_eV": 2.6, "least_direct_gap_with_spin_orbit_eV": 2.73, "dimensions_of_bonding": 3, "is_polar": false, "nearest_neighbours_Å": {"Ac–O": 2.5, "Ac–Se": 3.25}, "neighbours": {"Ac": "4 O (1 at 2.50 and 3 at 2.54 Å) and 3 Se at 3.25 Å", "O": "4 Ac (1 at 2.50 and 3 at 2.54 Å)", "Se": "6 Ac at 3.25 Å"}, "lowest_mixture_of_other_formulas": [{"formula": "Ac2O3", "space_group": "P-3m1", "share_of_atoms": 0.5, "formation_energy_eV_per_atom": -3.6, "structure_is_from": "the Materials Project"}, {"formula": "Ac2OSe2", "space_group": "P2_1/c", "share_of_atoms": 0.5, "formation_energy_eV_per_atom": -2.883, "structure_is_by_analogy": true}], "energy_above_that_mixture_meV_per_atom": -115}, "structure": {"cell": {"a": 4.244, "c": 7.423}, "sites": [["Ac", "2d", "1/3", "2/3", 0.2869], ["O", "2d", "1/3", "2/3", 0.6232], ["Se", "1a", 0, 0, 0]], "relaxed_in": "r²SCAN", "before_relaxation": {"source": "a guess, made by putting other elements into another crystal's structure, and relaxing or resizing it with learned potentials", "space_group": "P-3m1", "cell": {"a": 4.226, "c": 7.376}, "sites": [["Ac", "2d", "1/3", "2/3", 0.2873], ["O", "2d", "1/3", "2/3", 0.6251], ["Se", "1a", 0, 0, 0]]}}, "notes_on_the_results": {"notes": ["Through its 4 O and 3 Se, Ac shares edges with 12 Ac, and corners with 3 Ac.", "The crystal lies 8 meV per atom above another structure of this formula, one from our own calculations in space group I4/mmm. That structure has a formation energy of −3.364 eV per atom and 22.8 Å³ per atom, and is listed with 5 atoms in its primitive cell. On its own mesh of k-points, that structure's gap is 3.1 eV in r²SCAN.", "The relaxed crystal is itself among the listed phases, one built by analogy with a form of La₂O₂Se.", "No moments survive from a start with parallel spins.", "The band gap is indirect, from A to Γ. The least direct gap lies at Γ."]}, "run_times": {"relaxation_and_ground_state": ["The learned potential PET-MAD, first guess at the structure, which DFT may not use (5 atoms): 15 s on 4 vCPUs (Intel Xeon).", "r²SCAN single point, 3 runs (5 atoms): from 2 s (75 k-points) to 7 s (81 k-points, spin-polarised) on 4 vCPUs (AMD EPYC), summing to 13 s.", "r²SCAN relaxation (5 atoms, 81 k-points, 9 steps): 25 s on 4 vCPUs (AMD EPYC).", "r²SCAN single point with band energies, 2 runs (5 atoms, 81 k-points): 2 s (bands at 6 k-points) and 8 s (bands at 70 k-points) on 4 vCPUs (AMD EPYC).", "r²SCAN+SOC single point with band energies (5 atoms, 75 k-points, bands at 10 k-points): 13 s on 4 vCPUs (AMD EPYC).", "r²SCAN+SOC single point with band energies (5 atoms, 75 k-points, with a search for the band edges over many further k-points): 23 s on 16 vCPUs (Intel Xeon).", "Together these used 11 vCPU-minutes."]}}